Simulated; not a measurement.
{"material": "amorphous Er₀.₆Sc₀.₄O₁.₅ on InAlAs₂", "family": "amorphous insulators on silicon, germanium and other cubic channels", "design": {"channel": "InAlAs2", "host": "Er", "guest": "Sc", "share": 0.4, "nitrogen": 0}, "what": "one cell of amorphous Er₀.₆Sc₀.₄O₁.₅", "formula": "Er24Sc16O60", "method": "Quenched from the melt with the learned potential PET-MAD, which also gave the vibrations, and relaxed with its cell in r²SCAN (our DFT code). The gap with vibrations is from one snapshot, so its difference from the gap at rest is noisy. A gap is at Γ. It passes over one filled level for every 20 anions, and up to as many empty ones that are spread over fewer than ten atoms. The optical permittivity is from r²SCAN in VASP.", "check_against_measurements": {"summary": "This method failed its check, against internal photoemission from one group on 12 channels and photoemission from seven groups on silicon. Between channels, a change in the insulator's conduction edge over the channel's valence edge was 0.68 eV off (root mean square), where 0.5 was allowed and predicting no change gives 0.70. A change of insulator was 0.69 eV off for electrons, against 0.64, and 0.87 for holes, against 0.92. Without silica, both were about twice as far off as predicting no change. Against internal photoemission, the conduction edges of insulators other than silica lay 0.5 eV too low on silicon, on average, and 0.5 eV too high on germanium. Barriers for holes were 0.7 eV too high on average, and Al₂O₃'s and HfO₂'s on silicon 0.9 to 2.3 eV too high. Nine of the alloy channels weren't compared, SiGe among them. The channel's gap, which the barrier for electrons subtracts, is unchecked, as are the density, the permittivity and the bonds.", "properties": {}}, "known_limit": "Where our DFT code holds a lanthanide's 4f shell in the core, it uses pslibrary's PAW files with an added f projector. That projector was set by agreement with VASP, so a repeat in VASP isn't wholly independent.", "caveats": ["The learned potential treated Er as Y. DFT has Er with its 4f shell in the core, so the edges leave out any 4f levels.", "By our own rule, a cell is partly crystallised if its cations' strongest Bragg peak is over half a perfect crystal's. Glassy ones have 0.15 to 0.4 of it, and some lie between.", "The hybrid's gaps of these glasses can miss those of real films by about 2 eV either way. Silica's is 9.9 eV against a measured 8.9 (Afanas'ev and Stesmans, 2000)."], "quench_ps": 14.7, "partly_crystallised": false, "density_g_cm3": 6.789, "optical_permittivity_zz": 3.879, "gap_ev": {"r2scan": 4.013, "hse06": 5.044, "dielectric_dependent_pbe0": 5.854, "dielectric_dependent_pbe0_with_vibrations": 5.581}, "cations": {"Er": {"anions_around": 6.208, "median_bond_angstrom": 2.257}, "Sc": {"anions_around": 5.438, "median_bond_angstrom": 2.086}}, "largest_force_left_ev_angstrom": 0.027, "structure_from_learned_potential": {"lattice_angstrom": [[11.321, 0.0, 0.0], [0.0, 11.321, 0.0], [0.0, 0.0, 11.321]], "sites_fractional": [["Er", 0.1125, 0.3657, 0.4066], ["O", 0.7517, 0.442, 0.2645], ["O", 0.4185, 0.1821, 0.9165], ["Sc", 0.9603, 0.822, 0.814], ["Er", 0.0994, 0.1016, 0.2344], ["Er", 0.6186, 0.8146, 0.687], ["Sc", 0.9719, 0.5769, 0.1268], ["Er", 0.4008, 0.1104, 0.3081], ["O", 0.0965, 0.9925, 0.0783], ["O", 0.4084, 0.5053, 0.4644], ["O", 0.0243, 0.8546, 0.651], ["Er", 0.0329, 0.5531, 0.8693], ["O", 0.1515, 0.5433, 0.4791], ["Sc", 0.7166, 0.8341, 0.973], ["O", 0.4722, 0.9827, 0.4347], ["Sc", 0.5115, 0.3124, 0.03], ["Er", 0.2196, 0.851, 0.1261], ["O", 0.1888, 0.2246, 0.0955], ["Er", 0.4768, 0.9969, 0.8854], ["Sc", 0.9415, 0.0371, 0.9705], ["O", 0.8398, 0.1337, 0.8557], ["O", 0.1711, 0.2235, 0.7873], ["Sc", 0.2823, 0.5442, 0.6076], ["O", 0.613, 0.6412, 0.3605], ["Sc", 0.078, 0.3445, 0.6901], ["Er", 0.8949, 0.8444, 0.2144], ["O", 0.3128, 0.0033, 0.7527], ["O", 0.6102, 0.4324, 0.9319], ["Sc", 0.6249, 0.2913, 0.5751], ["Er", 0.7714, 0.0526, 0.6898], ["Er", 0.5212, 0.5845, 0.8505], ["O", 0.2587, 0.7257, 0.6179], ["Sc", 0.4217, 0.0504, 0.6049], ["O", 0.7404, 0.1723, 0.5426], ["Er", 0.2893, 0.8512, 0.4469], ["Er", 0.6413, 0.8462, 0.3959], ["O", 0.2424, 0.3578, 0.5964], ["Er", 0.2706, 0.8147, 0.7942], ["O", 0.8708, 0.4623, 0.0236], ["O", 0.8858, 0.8714, 0.0093], ["Er", 0.048, 0.6666, 0.5919], ["O", 0.8363, 0.7704, 0.3852], ["O", 0.7451, 0.8996, 0.5536], ["O", 0.448, 0.2285, 0.6264], ["O", 0.9336, 0.4026, 0.782], ["Sc", 0.3719, 0.3232, 0.4826], ["Er", 0.1458, 0.6338, 0.3133], ["O", 0.9006, 0.1346, 0.1084], ["O", 0.2543, 0.0173, 0.5323], ["O", 0.9147, 0.6559, 0.7545], ["O", 0.8961, 0.5682, 0.5126], ["O", 0.6399, 0.619, 0.6974], ["Sc", 0.9289, 0.8916, 0.4894], ["O", 0.0621, 0.7325, 0.167], ["O", 0.0642, 0.9959, 0.8429], ["Er", 0.4319, 0.5696, 0.2806], ["Er", 0.6934, 0.5277, 0.0908], ["O", 0.8218, 0.6579, 0.1773], ["O", 0.1392, 0.5196, 0.7198], ["O", 0.6315, 0.9837, 0.9916], ["O", 0.7012, 0.283, 0.0758], ["O", 0.3161, 0.9244, 0.9788], ["O", 0.6722, 0.4533, 0.5134], ["O", 0.9383, 0.0525, 0.5783], ["O", 0.0957, 0.7861, 0.4304], ["O", 0.5211, 0.1808, 0.1747], ["Er", 0.3525, 0.3167, 0.7811], ["O", 0.5659, 0.0083, 0.7089], ["Er", 0.8803, 0.3167, 0.1853], ["Er", 0.7862, 0.3166, 0.892], ["O", 0.9536, 0.9984, 0.3447], ["Er", 0.7011, 0.0886, 0.143], ["O", 0.2656, 0.2396, 0.3684], ["Er", 0.2162, 0.0968, 0.9445], ["O", 0.2631, 0.4776, 0.2488], ["O", 0.6321, 0.6798, 0.9871], ["O", 0.5241, 0.4385, 0.1717], ["Sc", 0.6231, 0.3136, 0.2765], ["O", 0.6985, 0.3373, 0.7252], ["O", 0.3154, 0.7305, 0.277], ["Sc", 0.7981, 0.5883, 0.3625], ["O", 0.5187, 0.2619, 0.4079], ["O", 0.3643, 0.4091, 0.9664], ["O", 0.0087, 0.2783, 0.5473], ["O", 0.4635, 0.7827, 0.817], ["Sc", 0.8881, 0.163, 0.4413], ["O", 0.1133, 0.5029, 0.0356], ["O", 0.7731, 0.8685, 0.8041], ["Er", 0.7988, 0.505, 0.6643], ["O", 0.4163, 0.4943, 0.7137], ["O", 0.5132, 0.7625, 0.5325], ["Er", 0.1149, 0.0525, 0.6625], ["O", 0.9992, 0.2436, 0.3157], ["O", 0.1101, 0.7383, 0.8769], ["O", 0.7097, 0.9132, 0.2228], ["Sc", 0.2364, 0.3971, 0.091], ["O", 0.0006, 0.4911, 0.2728], ["O", 0.7598, 0.2011, 0.3012], ["Sc", 0.5549, 0.5868, 0.5326], ["O", 0.2583, 0.9801, 0.2663]]}, "structure_after_r2scan": {"lattice_angstrom": [[10.947, -0.457, 0.188], [-0.457, 11.172, 0.04], [0.188, 0.04, 11.409]], "sites_fractional": [["Er", 0.1206, 0.3781, 0.398], ["O", 0.7453, 0.4451, 0.2569], ["O", 0.417, 0.1857, 0.9094], ["Sc", 0.9549, 0.8163, 0.8257], ["Er", 0.1141, 0.1177, 0.2324], ["Er", 0.6162, 0.8073, 0.6893], ["Sc", 0.9775, 0.5919, 0.1249], ["Er", 0.399, 0.0966, 0.3295], ["O", 0.091, 0.9988, 0.083], ["O", 0.4051, 0.4932, 0.4574], ["O", 0.0229, 0.8562, 0.659], ["Er", 0.0282, 0.5404, 0.8733], ["O", 0.1535, 0.554, 0.4826], ["Sc", 0.6976, 0.8311, 0.9762], ["O", 0.4883, 0.9664, 0.4362], ["Sc", 0.5045, 0.3095, 0.0295], ["Er", 0.221, 0.867, 0.1279], ["O", 0.1972, 0.2361, 0.081], ["Er", 0.4823, 0.0067, 0.8803], ["Sc", 0.9302, 0.0441, 0.9634], ["O", 0.8409, 0.1347, 0.8439], ["O", 0.1699, 0.214, 0.7798], ["Sc", 0.2801, 0.5416, 0.6067], ["O", 0.6153, 0.6387, 0.3682], ["Sc", 0.0635, 0.3318, 0.6825], ["Er", 0.8955, 0.8565, 0.2034], ["O", 0.3195, 0.9903, 0.7451], ["O", 0.6167, 0.43, 0.9267], ["Sc", 0.6321, 0.2815, 0.5723], ["Er", 0.7874, 0.0452, 0.682], ["Er", 0.5134, 0.572, 0.8597], ["O", 0.2593, 0.726, 0.6337], ["Sc", 0.4383, 0.0474, 0.6047], ["O", 0.7415, 0.1571, 0.54], ["Er", 0.3167, 0.8332, 0.4688], ["Er", 0.6478, 0.8386, 0.3988], ["O", 0.2298, 0.352, 0.5875], ["Er", 0.2749, 0.8067, 0.8088], ["O", 0.875, 0.4655, 0.0187], ["O", 0.8753, 0.8718, 0.0058], ["Er", 0.0524, 0.6716, 0.6043], ["O", 0.8439, 0.7742, 0.3722], ["O", 0.7547, 0.8891, 0.5541], ["O", 0.4454, 0.2274, 0.6316], ["O", 0.9256, 0.3954, 0.7808], ["Sc", 0.3678, 0.3122, 0.4845], ["Er", 0.1408, 0.6501, 0.3231], ["O", 0.8838, 0.147, 0.0934], ["O", 0.2764, 0.0191, 0.5223], ["O", 0.915, 0.645, 0.7641], ["O", 0.8937, 0.5895, 0.5196], ["O", 0.6424, 0.6165, 0.7023], ["Sc", 0.9432, 0.8899, 0.4808], ["O", 0.066, 0.7477, 0.1781], ["O", 0.0624, 0.9926, 0.8466], ["Er", 0.4335, 0.5737, 0.2858], ["Er", 0.6952, 0.5248, 0.0867], ["O", 0.8218, 0.6661, 0.1612], ["O", 0.1406, 0.5078, 0.7245], ["O", 0.6256, 0.9864, 0.9948], ["O", 0.6885, 0.2866, 0.0775], ["O", 0.314, 0.9323, 0.9712], ["O", 0.6768, 0.4516, 0.5148], ["O", 0.9627, 0.0622, 0.5713], ["O", 0.1062, 0.793, 0.4467], ["O", 0.5085, 0.1694, 0.1815], ["Er", 0.3509, 0.3168, 0.7757], ["O", 0.5775, 0.0038, 0.7086], ["Er", 0.8786, 0.323, 0.1816], ["Er", 0.7783, 0.309, 0.8901], ["O", 0.9605, 0.0066, 0.338], ["Er", 0.6886, 0.0864, 0.149], ["O", 0.2593, 0.236, 0.362], ["Er", 0.214, 0.098, 0.9426], ["O", 0.2501, 0.4891, 0.2512], ["O", 0.6105, 0.6695, 0.0012], ["O", 0.507, 0.4347, 0.1699], ["Sc", 0.6129, 0.3104, 0.2716], ["O", 0.6932, 0.327, 0.7252], ["O", 0.328, 0.7365, 0.2955], ["Sc", 0.803, 0.5866, 0.3655], ["O", 0.5184, 0.2477, 0.415], ["O", 0.3712, 0.4255, 0.9479], ["O", 0.9841, 0.3082, 0.5301], ["O", 0.4669, 0.7764, 0.8286], ["Sc", 0.8929, 0.1672, 0.434], ["O", 0.1195, 0.5111, 0.0364], ["O", 0.7676, 0.863, 0.8068], ["Er", 0.7957, 0.5048, 0.6692], ["O", 0.4243, 0.4922, 0.6975], ["O", 0.5027, 0.7495, 0.5394], ["Er", 0.1313, 0.0346, 0.6641], ["O", 0.006, 0.257, 0.2995], ["O", 0.1038, 0.7324, 0.8898], ["O", 0.7066, 0.9123, 0.224], ["Sc", 0.2441, 0.4132, 0.0874], ["O", 0.9875, 0.5117, 0.2782], ["O", 0.7553, 0.2058, 0.2977], ["Sc", 0.5532, 0.5737, 0.5433], ["O", 0.2549, 0.9904, 0.2584]]}, "run_times": ["r²SCAN and HSE06 on the channel's crystal in our DFT code (8 atoms): 322 s on 16 vCPUs (Intel Xeon).", "melt, quench and vibrations of the glass with PET-MAD, 6 runs (100 atoms): 1,440 to 1,552 s each on 4 vCPUs (AMD EPYC).", "r²SCAN relaxation of the glass in our DFT code, 6 runs (100 atoms): 125 to 453 s each on 16 vCPUs (AMD EPYC, Intel Xeon).", "levels of the glass in our DFT code, once with HSE06 and twice with dielectric-dependent PBE0, 6 runs (100 atoms): 222 to 669 s each on 16 vCPUs (AMD EPYC, Intel Xeon).", "melt and quench of the insulator on the channel with PET-MAD, 10 runs (240 atoms): 545 to 1,238 s each on 16 vCPUs (AMD EPYC, Intel Xeon).", "r²SCAN relaxation of the stack in our DFT code, 10 runs (240 atoms): 310 to 1,256 s each on 16 vCPUs (Intel Xeon)."]}